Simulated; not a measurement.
{"formula": "Y6CuTe2", "space_group": "P-62m", "property": "electric field gradients and quadrupole couplings", "method": {"name": "r²SCAN+rVV10", "program": "dft", "known_error": "In our tests on 74 crystals, none a known magnet or with a U, 83 quadrupole couplings lay typically 10% from the measured ones, but small ones can be far off, and in four salts with nearly degenerate d orbitals Fe's Mössbauer splittings were mostly 1.6 to 3 times too large."}, "notes": ["The gradients are for atoms at rest. Vzz is the tensor's principal value of largest size. A coupling is the size of eQVzz/h, for the isotope's tabulated quadrupole moment Q (Stone, IAEA, INDC(NDS)-0833, 2021). A site's number counts its element's sites in the structure's order.", "Spin–orbit coupling is left out, which can move the gradients at and beside Te. In our tests it moved some heavy elements' by next to nothing, and Bi's in Bi₂Se₃ by over half."], "caution": "Some of these results are doubtful; see the notes after them.", "structure": {"cell": {"a": 8.37, "c": 3.978}, "sites": [["Y", "3f", 0.4039, 0, 0], ["Y", "3g", 0.7574, 0, 0.5], ["Cu", "1a", 0, 0, 0], ["Te", "2d", "1/3", "2/3", 0.5]], "relaxed_in": "r²SCAN+rVV10", "starting_structure": "a calculated one from the Alexandria database"}, "values": {"sites": {"Y1": {"Vzz_1e21_V_per_m2": -5.69, "asymmetry": 0.17}, "Y2": {"Vzz_1e21_V_per_m2": -5.47, "asymmetry": 0.36}, "Cu": {"Vzz_1e21_V_per_m2": 5.18, "asymmetry": 0.03, "Vzz_axis": "along c", "isotope": "63Cu", "quadrupole_coupling_size_MHz": 27.6, "highest_NQR_line_MHz": 13.8}, "Te": {"Vzz_1e21_V_per_m2": -9.59, "asymmetry": 0.09}}}, "ground_state": {"method": "r²SCAN+rVV10", "program": "dft", "energy_above_hull_meV_per_atom": 21, "magnetic_order": "ferrimagnetic", "kind_of_order_is_decided_in_this_method": false}, "notes_on_the_results": {"notes": ["By Löwdin's projections, Cu's d orbitals hold 9.65 electrons, and dxy + dx²−y² − (dxz + dyz)/2 − dz² is +0.05, with z along the axis of Vzz. These counts move charge from anions to cations, so they compare only between sites with like neighbours, and to about 0.03 electron. A positive imbalance makes Vzz more positive, but uneven p orbitals, which aren't counted, often outweigh it.", "At Y1, Y2 and Te, a coarser mesh of k-points may change the gradient by up to a quarter, or by 0.04 × 10²¹ V/m² where it is small.", "The gradients are those of the magnetic state, whose order, uneven filling of the orbitals or slight distortion can give a site a gradient or an asymmetry that the structure's symmetry forbids. Where it makes a site's atoms differ, the largest is given. Vzz runs from −5.69 to −3.87 at Y1 and from −5.47 to −4.31 at Y2. An NQR line leaves out the hyperfine field of that order, which would split it.", "The remaining notes are on the crystal's structure and ground state.", "Another structure of this formula, one built by analogy with a form of Lu₆CuTe₂, in space group Pnma, lies 16 meV per atom below the crystal.", "The magnetic order is undecided, since the lowest states are too close to rank with confidence. DFT often gives a metal weak moments that the real one lacks, so this one's may not be real.", "In its magnetic order, a distortion strains the crystal by up to 0.4% and shifts atoms by up to 0.03 Å, which is averaged out in the structure that is given."]}, "run_times": {"this_property": ["r²SCAN+rVV10 single point with electric field gradients, 2 runs (9 atoms, spin-polarised): 2.9 min (768 k-points) and 3.0 min (1,792 k-points) on 16 vCPUs (AMD EPYC).", "r²SCAN+rVV10 single point (9 atoms, 468 k-points, spin-polarised): 9.3 min on 16 vCPUs (AMD EPYC).", "Together these used 4.1 vCPU-hours."]}}